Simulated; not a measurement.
{"formula": "Ba2CuZnO4", "space_group": "P4/mmm", "property": "altermagnetism and spin splitting", "method": {"name": "r²SCAN+U (U = 3 eV on Cu)", "program": "our DFT code", "known_error": "Its classing of a given order agreed with a second analysis for all 137 antiferromagnets in our tests, so it is as sure as the calculated order and structure."}, "notes": ["In the calculated order, spins are opposed in all of the Cu–Cu pairs at 3.90 Å and in none at 5.51 Å. The real crystal's pattern can be another.", "The remaining notes are on the crystal's structure and ground state.", "In our tests on ten oxides and oxychlorides of divalent Cu, the gap in r²SCAN with a U missed measured ones by 0.4 eV on average, and was from 1.0 too narrow to 0.4 too wide.", "r²SCAN+U can choose the wrong magnetic order, or give one to a crystal that really has none."], "structure": {"cell": {"a": 3.897, "c": 9.233}, "sites": [["Ba", "2g", 0, 0, 0.2034], ["Cu", "1c", 0.5, 0.5, 0], ["Zn", "1d", 0.5, 0.5, 0.5], ["O", "2f", 0, 0.5, 0], ["O", "2h", 0.5, 0.5, 0.311]], "relaxed_in": "r²SCAN+U (U = 3 eV on Cu)", "starting_structure": "a calculated one from the Alexandria database"}, "values": {"is_altermagnet": false, "largest_spin_moment_within_a_sphere_μB": 0.57}, "ground_state": {"method": "r²SCAN+U", "program": "our DFT code", "energy_above_hull_meV_per_atom": 78, "magnetic_order": "antiferromagnetic"}, "repeats": [{"of": "an analysis of altermagnetism", "report": ["VASP calculated it again in r²SCAN+U, from its magnetic order and with no atom moved. The largest moment in an atom's sphere is 0.62 μB, where it was 0.57.", "Spin symmetry: it isn't an altermagnet, since a translation takes one spin's atoms to the other's, which makes the two spins' bands the same at every k-point. None of the orders that the ground state searched is one.", "VASP made no search of its own for magnetic orders."], "run_times": {"this_calculation": ["Our DFT code, r²SCAN+U single point, 4 runs (16 atoms, spin-polarised): from 11 s (25 k-points, light settings) to 25 s (147 k-points) on 4 vCPUs (AMD EPYC), summing to 67 s.", "Our DFT code, r²SCAN+U search for the lowest filling of the orbitals, 2 runs (16 atoms, 9 k-points, spin-polarised, light settings): 10 to 11 s each on 4 vCPUs (AMD EPYC)."]}}], "notes_on_the_results": {"notes": ["It isn't an altermagnet, since a translation takes one spin's atoms to the other's, which makes the two spins' bands the same at every k-point. None of the orders that were searched is one."]}}